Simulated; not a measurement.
{"material": "amorphous Zn₇₁Ga₁₅In₁₄ oxide", "nominal_atomic_percent": {"Ga": 6.99, "In": 6.53, "O": 53.38, "Zn": 33.1}, "how_its_cells_were_made": "The learned potential PET-MAD-S 1.6 cooled 6 melts of about 103 atoms (starting temperature 2400 to 2600 K) at 54 to 160 K/ps, with its pressure corrected to DFT's, to 45% of their starting temperature, and then to 300 K in a few ps. VASP, in r²SCAN+rVV10 without spin, then relaxed each glass's atoms and volume at 0 K. Springs kept the hot anions from pairing. So fast a quench leaves more disorder than a real glass has, and the composition may really crystallise or unmix.", "cell": "Number 1 of 6. One cell's values scatter about the glass's.", "atoms_in_the_cell": {"Ga": 7, "In": 7, "O": 54, "Zn": 33}, "structure": {"method": "A learned potential's quench, last relaxed in r²SCAN+rVV10 by our DFT code.", "cubic_cell_side_angstrom": 10.742, "positions_angstrom": {"Ga": [[7.05, 8.92, 1.84], [3.16, 3.86, 7.33], [0.94, 4.21, 3.78], [4.42, 8.8, 5.97], [8.12, 0.93, 1.72], [1.23, 7.32, 3.3], [4.39, 3.92, 4.45]], "In": [[3.59, 0.69, 7.99], [1.11, 0.8, 9.91], [5.52, 6.1, 7.41], [9.46, 9.72, 4.22], [0.68, 1.72, 5.69], [2.76, 5.62, 9.77], [8.93, 7.64, 7.48]], "O": [[0.73, 8.94, 3.97], [4.25, 2.39, 6.91], [10.57, 4.28, 2.28], [2.72, 8.17, 6.23], [8.24, 0.79, 10.61], [7.42, 6.49, 8.54], [0.18, 8.19, 7.87], [6.54, 10.71, 2.03], [3.02, 6.93, 3.16], [7.85, 5.66, 1.03], [5.25, 4.6, 2.92], [1.62, 0.94, 3.87], [2.22, 5.63, 7.67], [9.64, 5.6, 7.03], [6.75, 4.5, 6.75], [7.29, 10.21, 4.91], [5.06, 2.16, 4.14], [7.76, 2.73, 2.14], [2.62, 4.42, 0.75], [4.14, 1.65, 1.57], [8.43, 5.36, 3.7], [1.41, 3.25, 6.92], [4.63, 6.12, 0.36], [8.89, 3.66, 9.47], [6.18, 7.74, 2.99], [9.43, 8.13, 10.27], [6.18, 3.01, 0.05], [4.11, 9.73, 4.31], [5.03, 10.32, 6.81], [1.91, 0.21, 6.57], [4.68, 7.86, 8.5], [10.21, 0.4, 8.75], [7.42, 1.62, 7.79], [9.52, 0.64, 2.84], [9.9, 0.18, 5.93], [8.76, 8.69, 2.46], [4.08, 9.11, 1.1], [6.73, 8.57, 0.07], [4.41, 4.68, 8.66], [0.96, 2.13, 0.77], [8.87, 7.87, 5.36], [2.11, 7.55, 9.98], [2.42, 10.05, 9.14], [3.97, 4.97, 5.87], [10.4, 3.24, 4.71], [2.68, 3.66, 3.65], [0.84, 5.93, 4.58], [0.54, 5.21, 9.74], [5.66, 7.48, 5.85], [0.3, 7.05, 1.76], [7.85, 9.42, 8.01], [5.19, 0.19, 9.54], [2.65, 2.16, 9.26], [0.82, 10.13, 0.86]], "Zn": [[9.53, 5.95, 5.14], [4.96, 0.07, 0.75], [8.19, 4.68, 8.0], [7.99, 0.12, 6.64], [6.76, 5.84, 2.77], [6.57, 1.49, 9.63], [10.26, 8.77, 1.24], [9.01, 3.43, 3.41], [7.05, 8.19, 4.76], [9.49, 6.0, 2.1], [9.09, 1.91, 8.92], [6.08, 2.79, 7.04], [2.41, 6.29, 5.83], [5.74, 2.74, 2.15], [0.21, 7.15, 9.66], [0.59, 0.87, 2.21], [8.8, 9.88, 9.68], [3.01, 2.58, 0.35], [4.9, 7.9, 10.47], [3.24, 1.7, 3.28], [0.34, 9.99, 7.31], [4.27, 8.38, 2.9], [0.59, 4.06, 0.53], [5.93, 9.42, 8.43], [0.44, 4.73, 7.79], [5.58, 0.37, 4.74], [5.37, 4.58, 10.35], [7.78, 6.99, 10.37], [8.0, 3.81, 0.42], [3.64, 5.49, 2.02], [2.47, 8.27, 8.17], [2.14, 9.94, 4.85], [2.38, 9.15, 0.26]]}}, "density": {"method": "The volume that VASP's r²SCAN+rVV10 gave after the learned potential's quench.", "known_error": "It was 4% from the measured density (root mean square) in 45 oxide glasses and dense films.", "g_per_cm3": 5.78}, "thermal_conductivity": {"method": "Calculated by the harmonic theory of Allen and Feldman, in r²SCAN+rVV10 without spin, by our plane-wave PAW DFT code. That relaxed the cell's atoms again at its volume, to 0.003 eV/Å, and found its force constants by perturbation theory, at 500 eV and Γ. They were interpolated to 4×4×4 wavevectors, with the long-ranged forces of the Born charges. A mode's diffusivity sums its couplings to the others by the heat flux, and we gave that sum's delta function a Gaussian's standard deviation of 0.96 meV, which is four spacings of the lower half of the modes. The modes have Bose–Einstein statistics, and the structure is frozen at every temperature. Anharmonicity, the long free paths of sound waves, any electrons' heat and a film's interfaces are left out.", "known_error": "It usually reads low, and it failed its check on films. For about 55 bulk oxide glasses at room temperature, it gave a median 0.8 of the measured value, and 0.65 to 1.1 for eight in ten. About a quarter of those were measured as diffusivities, which we multiplied by our own heat capacities. For 19 oxide and nitride films the median was 0.8 too, but that range was 0.5 to 1.6, and it predicted the changes between one laboratory's films no better than assuming none. In–Zn and In–Ga–Zn oxides read 0.45 to 0.75, and no oxide of Hf or Zr could be checked. Other temperatures are nearly unchecked, and the cold values can be much lower still, as Si₃N₄'s was at 100 K.", "at_300_k_w_per_m_k": 0.741, "along_x_y_and_z_at_300_k_w_per_m_k": [0.754, 0.773, 0.694], "by_temperature_w_per_m_k": {"100 K": 0.448, "150 K": 0.57, "200 K": 0.65, "250 K": 0.704, "300 K": 0.741, "400 K": 0.785, "500 K": 0.808, "600 K": 0.822}}, "dielectric_response": {"method": "Perturbation theory in r²SCAN+rVV10 by our DFT code, on a shifted 2×2×2 mesh, with the ions' part from the harmonic modes at Γ. One soft mode can dominate that part in a cell.", "known_error": "These weren't themselves checked against measurements. In 356 oxide cells both constants were a median 2% above those of a method in VASP, whose static constant erred by about 25% against measured oxides. That one was 1.6 to 1.8 times too high for five of nine films with much La or Zr, and only 0.4 to 0.6 of the four highest measured constants, those of Nb₂O₅, SrTa₂O₆, LaLuO₃ and a bismuth borate.", "electronic_dielectric_constant": 4.18, "static_dielectric_constant": 12.7, "mean_born_charges_e": {"Ga": 2.82, "In": 3.17, "O": -2.05, "Zn": 2.09}}, "notes_on_the_results": {"remarks": ["1 of the 6 melts showed Bragg peaks at first, and ended amorphous only when cooled again, faster."]}, "run_times": ["r²SCAN+rVV10 relaxation, perturbation theory with a field and Allen–Feldman sums in our DFT code (101 atoms): 704 s on 16 vCPUs (AMD EPYC)."]}